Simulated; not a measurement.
{"formula": "PrAlO3", "space_group": "R-3c", "property": "relaxed structure and ground state", "method": {"name": "r²SCAN+D4", "program": "our DFT code", "in_general": "The crystal is relaxed with density functional theory in our DFT code, a plane-wave PAW code, using r²SCAN+D4, with spin. That is r²SCAN, a meta-GGA functional, with the D4 correction for dispersion forces. DFT starts from a learned potential's guess (PET-MAD or PET-OMat) where that lies near the starting structure, and from the starting structure too where the guess goes far. A few collinear magnetic orders are tried wherever a moment survives, and the relaxation keeps the starting symmetry unless such an order lowers it. All this is at 0 K, for perfectly ordered crystals, without zero-point energy, spin–orbit coupling or a Hubbard U. D4 adds an attraction between pairs of atoms, whose strength goes by their elements, their numbers of neighbours and their estimated charges, and a term for triples. For many elements the pairs' strength can change abruptly with the number of neighbours, which put steps of up to 40 meV per atom in the energies of their measured crystals as we scaled the cells. Such steps turned up with Be, Na, Mg, K, Ca, Cr, Mn, Fe, Co, Ni, Rb, Sr, Tc, Ru, Pd, In, Sn, Cs, Ba, Eu, Re, Os, Tl and Pb, though seldom with some of them. Smaller ones, of up to about 7 meV per atom, also turned up with some of the other elements, most often Mo and W.", "caveats": ["Holding 4f in the core leaves false steps in formation energy. Beyond La's own error against measurement, our sesquioxides in plain r²SCAN are bound too weakly by 0.4 eV for each Pr, 0.25 for Nd and 0.1 for Sm, and too strongly by up to 0.1 for Tb to Er and 0.2 for Tm.", "The steps are smaller in alloys. The energy above competing phases mostly cancels these steps. A frozen 4f shell overstates the lanthanides' contraction. In our r²SCAN tests against measured cells, insulators' volumes were typically 2% too large with Pr or Nd and 1 to 2% too small with Dy to Tm, against 0.5% too large with Y, La or Lu.", "Our PAW files hold the 4f electrons of Pr in the core, as those of a trivalent ion, so its 4f moments and levels are left out unless a method treats that shell by name."]}, "notes": ["Pr is calculated as trivalent, with its 4f electrons held in the core, so their moment and levels are left out. Its PAW file is pslibrary's, regenerated by Quantum ESPRESSO 7.5's atomic code with an added f projector that was set by agreement with VASP.", "Holding 4f in the core leaves false steps in formation energy. Beyond La's own error against measurement, our sesquioxides in plain r²SCAN are bound too weakly by 0.4 eV for each Pr, 0.25 for Nd and 0.1 for Sm, and too strongly by up to 0.1 for Tb to Er and 0.2 for Tm. Gd's and Lu's, with 4f in the valence, are 0.15 and 0.2 too weak on that scale. The steps are smaller in alloys. The energy above competing phases mostly cancels these steps. A frozen 4f shell overstates the lanthanides' contraction. In our r²SCAN tests against measured cells, insulators' volumes were typically 2% too large with Pr or Nd and 1 to 2% too small with Dy to Tm, against 0.5% too large with Y, La or Lu."], "structure": {"cell": {"a": 5.341, "c": 12.967}, "sites": [["Pr", "6a", 0, 0, 0.25], ["Al", "6b", 0, 0, 0], ["O", "18e", 0.4591, 0, 0.25]], "relaxed_in": "r²SCAN+D4", "starting_structure": "a calculated one from the Materials Project", "before_relaxation": {"space_group": "R-3c", "cell": {"a": 5.348, "c": 12.972}, "sites": [["Pr", "6a", 0, 0, 0.25], ["Al", "6b", 0, 0, 0], ["O", "18e", 0.4575, 0, 0.25]]}}, "values": {"volume_Å3_per_atom": 10.68, "density_g_per_cm3": 6.71, "formation_energy_eV_per_atom": -3.616, "band_gap_eV": 4.49, "least_direct_gap_eV": 4.53, "magnetic_order_without_4f_moments": "none"}, "notes_on_the_results": {"notes": ["Relaxed PrAlO₃: space group R-3c, 10 atoms in the primitive cell, 10.68 Å³ per atom, 6.71 g/cm³", "Neighbours: Pr has 12 O (3 at 2.45, 6 at 2.66 and 3 at 2.89 Å) [PrO₁₂ cuboctahedron]. Al has 6 O at 1.90 Å [AlO₆ octahedron]. O has 2 Al at 1.90 Å (167° apart) and 4 Pr (1 at 2.45, 2 at 2.66 and 1 at 2.89 Å). The shortest Pr–Al distance is 3.24 Å, Pr–Pr 3.77 Å and Al–Al 3.77 Å.", "Formation energy: −3.616 eV per atom, from double hcp Pr (space group P6_3/mmc), fcc Al (space group Fm-3m) and O₂ molecules.", "Magnetism: no moments survive from a start with parallel spins. Pr's 4f moment is left out, since its 4f electrons are held in the core.", "Band gap (r²SCAN+D4): 4.49 eV, indirect, from the zone-boundary point k = (0, 0.5, 1) to Γ. The least direct gap is 4.53 eV, at Γ. Here k is in the reciprocal axes of the conventional cell."]}, "run_times": {"this_calculation": ["Our DFT code, r²SCAN+D4 single point, 2 runs (10 atoms): 4 s (7×7×7 k-mesh) and 6 s (108 k-points, spin-polarised) on 4 vCPUs (AMD EPYC).", "Our DFT code, r²SCAN+D4 relaxation (10 atoms, 108 k-points, 6 steps): 8 s on 4 vCPUs (AMD EPYC).", "Our DFT code, r²SCAN+D4 single point with band energies, 2 runs (10 atoms, 108 k-points): 2 s (bands at 8 k-points) and 4 s (bands at 66 k-points) on 4 vCPUs (AMD EPYC).", "Together these used 96 vCPU-seconds."]}}